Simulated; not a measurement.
{"formula": "ZrFeIrAl", "space_group": "F-43m", "property": "Raman spectrum", "method": {"name": "harmonic modes at Γ, from force constants, Born charges and Raman tensors by perturbation theory in r²SCAN, with Placzek's formula for a powder's areas at 532 nm and 300 K, off resonance", "program": "The DFT code, with our own scripts for the modes, their symmetries and their areas", "known_error": "In our tests on 40 insulators, half of 110 measured Raman lines were met within 1.4%, and nine in ten within 7%."}, "notes": ["Strongest means of largest area. Widths aren't calculated, and a narrow line may stand taller.", "The values leave out spin–orbit coupling.", "The remaining notes are on the crystal's structure and ground state.", "r²SCAN puts the magnetic metals Cr, Fe and Co too low in energy beside many of their compounds, so one that has been made can seem unstable, most of all where that element is among its competing phases.", "In an intermetallic compound, boride, carbide or silicide of a transition metal, the gap in r²SCAN can be too wide as well as too narrow."], "caution": "Some of these results are doubtful; see the notes after them.", "structure": {"cell": {"a": 6.183}, "sites": [["Zr", "4a", 0, 0, 0], ["Fe", "4c", 0.25, 0.25, 0.25], ["Ir", "4d", 0.75, 0.75, 0.75], ["Al", "4b", 0.5, 0.5, 0.5]], "relaxed_in": "r²SCAN", "starting_structure": "a calculated one from the Open Quantum Materials Database"}, "values": {"lines_allowed_by_symmetry": 3, "strongest_line_cm-1": null, "strongest_line_percent_of_area": null, "strongest_line_efficiency_1e-9_per_cm_per_sr": null, "total_efficiency_1e-9_per_cm_per_sr": null, "lines": [{"frequency_cm-1": 206, "symmetry": "T2", "area_percent_of_strongest": null, "kinetic_energy_and_motion": "Ir 47%, Zr 24%, Fe 23%"}, {"frequency_cm-1": 244, "symmetry": "T2", "area_percent_of_strongest": null, "kinetic_energy_and_motion": "Fe 61%, Zr 37%"}, {"frequency_cm-1": 296, "symmetry": "T2", "area_percent_of_strongest": null, "kinetic_energy_and_motion": "Al 85%"}], "optical_modes_by_where_symmetry_allows_them": {"Raman and infrared": "3T2"}, "mean_electronic_permittivity": 30.89}, "ground_state": {"method": "r²SCAN", "program": "dft", "energy_above_hull_meV_per_atom": 122, "magnetic_order": "none"}, "notes_on_the_results": {"notes": ["In r²SCAN the least direct gap is only 0.61 eV, under our limit of 0.7 eV, below which a response of third order depends strongly on the gap, and may not be converged. So the lines' areas are unsettled, and nothing that rests on them counts as a value.", "By the unsettled areas, the line of largest area, at 206 cm⁻¹ and of symmetry T2, has an efficiency of 961 × 10⁻⁹ per cm and steradian, and 63% of the area of all the transverse lines. Together, they have 1535 × 10⁻⁹ per cm and steradian.", "With a least direct gap of only 0.61 eV in r²SCAN, the Raman strengths are rough, and in our test a gap of 1.2 eV gave ZnO the wrong strongest line. They grow fast as a gap narrows, so any error in the gap shows in them, and a laser of 2.33 eV that is near the real gap, or above it, gives other strengths, by resonance.", "Polar modes are given at their transverse frequencies, with only the Raman area that is scattered within about 15 cm⁻¹ of those. Their longitudinal and oblique waves scatter at other frequencies, up to 311 cm⁻¹, and are left out of the lines, the total and the shares.", "A separate calculation of its harmonic spectrum, by frozen waves, found no imaginary mode at its own wavevectors."]}, "run_times": {"this_property": ["r²SCAN DFPT Γ-point phonons, permittivity and Born charges with their ground state (4 atoms, 9×9×9 k-mesh, 12×12×12 k-mesh for the density and further k-points of its own for the field's response): 72 s on 4 vCPUs (Intel Xeon).", "r²SCAN DFPT Raman tensors and χ⁽²⁾ with their ground state (4 atoms, 6×6×6 k-mesh, 16×16×16 k-mesh for the density and further k-points of its own for the field's response): 3.2 min on 16 vCPUs (Intel Xeon).", "Together these used 56 vCPU-minutes."]}}